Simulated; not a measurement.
{"series": "Pt(cyclo[CCHCHCHCH])*, on the clean faces of conductors", "what_changes": "the face", "about": "These values are gathered from the members' own records, and the series may have further members that aren't given here. A pair of members is compared in the methods that have both. The methods disagree on it if two put it in opposite orders, each by more than any stated margin, and it's otherwise too close to tell if one is within that margin. Signs are counted likewise. A percentage is null where the mean size is within the margin. Agreement between methods doesn't show that they're right.", "quantities": [{"quantity": "the energy of Pt(solid) + 5 CH4(g) → Pt(cyclo[CCHCHCHCH])* + 8 H2(g), in eV", "methods_and_checks": ["Plane-wave PAW DFT. rev-vdW-DF2 made the structures and vibrations, from starts that learned potentials proposed, and r²SCAN+rVV10, optB88-vdW and RPBE are single points on those structures. optB88-vdW is close kin to rev-vdW-DF2, so their agreement shows little, and RPBE has no dispersion, so it binds large fragments too weakly. A star marks what is adsorbed. Each fragment is alone in its cell on a clean face, where a film that grows is crowded and rough. Energies are electronic, with no zero-point energy unless they say so. Against 9 binding energies of H, O and small molecules on Ru, Rh and Ir, derived from measurements, the mean absolute error was 0.33 eV (29% of the mean size) in rev-vdW-DF2, 0.49 (43%) in r²SCAN+rVV10, 0.33 (29%) in optB88-vdW and 0.29 (25%) in RPBE. In rev-vdW-DF2, all of them were too strong. RPBE's error is mostly that of NH₃ and two alkanes, which it binds too weakly or not at all. In rev-vdW-DF2, 7 differences between them of over 0.2 eV (0.61 on average) were 25% off, and 100% had the right sign. So rev-vdW-DF2 missed our pass mark (0.2 eV and 25%, with differences under 50% off and 85% right in sign). Trends between faces are barely tested. No measured case had a halogen, a precursor or a large ligand, or was on Mo or a compound. In all 26 whole reactions that were checked against tabulated enthalpies (of metal halides, carbonyls and RuO₄), all four methods put the way from the gaseous precursor to the film too far uphill, by a mean 1.6 to 1.9 eV a molecule (47% to 57% of the mean size). Their spread doesn't show this error, and how it's shared among the steps is unknown."], "members": [{"member": "Pt(111)", "note": "It has a ring that lies on the slab, and holds its Pt by only one carbon, so it's well on the way to splitting.", "rev-vdW-DF2": 5.68, "r²SCAN+rVV10": 6.12, "optB88-vdW": 5.76, "RPBE": 7.5}, {"member": "PtSi(011)", "rev-vdW-DF2": 5.28, "r²SCAN+rVV10": 5.75, "optB88-vdW": 5.29, "RPBE": 6.65}], "agreement": {"margin": 0.05, "all methods but RPBE": {"on_each_member's_sign": {"agree": 2, "disagree": 0}, "on_each_pair's_order": {"agree": 1, "disagree": 0}}, "all methods": {"on_each_member's_sign": {"agree": 2, "disagree": 0}, "on_each_pair's_order": {"agree": 1, "disagree": 0}}, "r²SCAN+rVV10 against rev-vdW-DF2": {"on_each_member's_sign": {"agree": 2, "disagree": 0}, "on_each_pair's_order": {"agree": 1, "disagree": 0}, "mean_difference": 0.455, "mean_absolute_difference_as_percent_of_the_mean_size": 8.3, "mean_absolute_difference_in_changes_between_members_as_percent_of_their_mean_size": 7.5}, "optB88-vdW against rev-vdW-DF2": {"on_each_member's_sign": {"agree": 2, "disagree": 0}, "on_each_pair's_order": {"agree": 1, "disagree": 0}, "mean_difference": 0.045, "mean_absolute_difference_as_percent_of_the_mean_size": 0.8, "mean_absolute_difference_in_changes_between_members_as_percent_of_their_mean_size": 17.5}, "RPBE against rev-vdW-DF2": {"on_each_member's_sign": {"agree": 2, "disagree": 0}, "on_each_pair's_order": {"agree": 1, "disagree": 0}, "mean_difference": 1.6, "mean_absolute_difference_as_percent_of_the_mean_size": 29.1, "mean_absolute_difference_in_changes_between_members_as_percent_of_their_mean_size": 112.5}}}]}